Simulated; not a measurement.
{"formula": "Ga2O3", "space_group": "C2/m", "property": "the elastic constants, and the bulk, shear and Young's moduli", "method": {"name": "small strains, starting from the crystal as relaxed in BEEF-vdW", "program": "VASP 6.6.1", "run_in": "BEEF-vdW", "as_run": ["VASP strained the relaxed crystal, in BEEF-vdW."], "in_general": "The cell is strained slightly along each independent direction, its atoms are relaxed, and the elastic constants are read from the stresses, in the ground state's own method and magnetic order. The moduli are Hill's means for a dense polycrystal at 0 K. They say how a perfect crystal gives at first, and nothing of when it yields or breaks. Our DFT code, VASP or ABINIT gives the forces and stresses, and our own scripts fit the constants to them. Outside our DFT code they also relax the atoms, and they correct VASP's stress for its cutoff."}, "notes": ["VASP strained the relaxed crystal, in BEEF-vdW."], "structure": {"cell": {"a": 12.509, "b": 3.097, "c": 5.897, "beta": 103.67}, "sites": [["Ga", "4i", 0.0896, 0, 0.294], ["Ga", "4i", 0.3415, 0, 0.1866], ["O", "4i", 0.1633, 0, 0.6085], ["O", "4i", 0.1738, 0, 0.0647], ["O", "4i", 0.4961, 0, 0.7569]], "relaxed_in": "BEEF-vdW", "starting_structure": "a measured one from the Crystallography Open Database"}, "values": {"bulk_modulus_in_GPa": 150, "shear_modulus_in_GPa": 68, "Young's_modulus_in_GPa": 177}, "notes_on_the_results": {"notes": ["Elastic constants in GPa (atoms relaxed under strains of about 1%, x along a and y in the plane of a and b): C₁₁ = 206, C₁₂ = 108, C₁₃ = 106, C₂₂ = 305, C₂₃ = 57.9, C₃₃ = 300, C₄₄ = 39.1, C₅₅ = 65.9, C₆₆ = 88.7, C₁₅ = −17.0, C₂₅ = 13.2, C₃₅ = 7.2, C₄₆ = 14.2.", "A polycrystal, by Hill's mean: bulk modulus 150 GPa, shear modulus 67.7 GPa, Young's modulus 177 GPa, Poisson's ratio 0.30."]}, "run_times": {"this_calculation": ["The learned potential PET-OMat, finite-difference Hessian to precondition DFT's relaxation, 9 runs (10 atoms): 8 to 10 s each on 4 vCPUs, summing to 83 s.", "VASP, BEEF-vdW relaxation in a fixed cell for the elastic constants, 9 runs (10 atoms, 160 k-points): from 90 s (2 steps) to 5.5 min (3 steps) on 16 vCPUs, summing to 30 min.", "Together these used 8.2 vCPU-hours."]}}